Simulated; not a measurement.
{"formula": "CaLaPdPt", "space_group": "F-43m", "property": "Bader charges", "method": {"name": "r²SCAN, with Bader's analysis of the density", "program": "our DFT code", "known_error": "In our tests on over 100 crystals, our DFT code's and VASP's mean charges of an element differed by 0.01 e in the median, and by about 0.3 e at most, in perchlorates, where our DFT code's match a calculation with all the electrons."}, "notes": ["A Bader charge is not an oxidation state: in a salt it's usually smaller, and in an alloy it also counts how the atoms share the space.", "Our own script averages the atoms' charges, and gives any maximum of the density on a bond between two like atoms of a non-metal or metalloid to those atoms.", "Electrons between the atoms, as in an electride, count as an atom's unless the density has a maximum there.", "The values leave out spin–orbit coupling."], "values": {"mean_charges_e": {"Ca": 1.35, "La": 1.49, "Pd": -1.2, "Pt": -1.64}, "mean_basin_volumes_Å3": {"Ca": 13.3, "La": 21.1, "Pd": 26.7, "Pt": 30.5}}, "structure": {"cell": {"a": 7.155}, "sites": [["Ca", "4a", 0, 0, 0], ["La", "4b", 0.5, 0.5, 0.5], ["Pd", "4c", 0.25, 0.25, 0.25], ["Pt", "4d", 0.75, 0.75, 0.75]], "relaxed_in": "r²SCAN", "starting_structure": "a calculated one from the Alexandria database"}, "ground_state": {"method": "r²SCAN", "program": "our DFT code", "energy_above_hull_meV_per_atom": 45, "magnetic_order": "none"}, "run_times": {"this_property": ["Our DFT code, r²SCAN single point with Bader charges (4 atoms, 13×13×13 k-mesh): 11 s on 4 vCPUs (AMD EPYC)."]}}